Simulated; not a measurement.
{"formula": "Y3RhPt2InGe2", "space_group": "Amm2", "property": "Bader charges", "method": {"name": "r²SCAN, with Bader's analysis of the density", "program": "our DFT code", "known_error": "In our tests on over 100 crystals, our DFT code's and VASP's mean charges of an element differed by 0.01 e in the median, and by about 0.3 e at most, in perchlorates, where our DFT code's match a calculation with all the electrons."}, "notes": ["A Bader charge is not an oxidation state: in a salt it's usually smaller, and in an alloy it also counts how the atoms share the space.", "Our own script averages the atoms' charges, and gives any maximum of the density on a bond between two like atoms of a non-metal or metalloid to those atoms.", "Electrons between the atoms, as in an electride, count as an atom's unless the density has a maximum there.", "The values leave out spin–orbit coupling."], "values": {"mean_charges_e": {"Y": 1.74, "Rh": -1.02, "Pt": -1.76, "In": -0.01, "Ge": -0.34}, "mean_basin_volumes_Å3": {"Y": 14.6, "Rh": 20.5, "Pt": 26.9, "In": 21.4, "Ge": 20.0}}, "structure": {"cell": {"a": 3.749, "b": 12.821, "c": 7.468}, "sites": [["Y", "2a", 0, 0, 0], ["Y", "4d", 0, 0.2069, 0.3966], ["Rh", "2a", 0, 0, 0.623], ["Pt", "4e", 0.5, 0.1686, 0.0976], ["In", "2b", 0.5, 0, 0.3469], ["Ge", "4e", 0.5, 0.1275, 0.7233]], "relaxed_in": "r²SCAN", "starting_structure": "a calculated one from the Open Quantum Materials Database"}, "ground_state": {"method": "r²SCAN", "program": "our DFT code", "energy_above_hull_meV_per_atom": 51, "magnetic_order": "none"}, "run_times": {"this_property": ["Our DFT code, r²SCAN single point with Bader charges (9 atoms, 480 k-points): 38 s on 4 vCPUs (AMD EPYC)."]}}